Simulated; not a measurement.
{"formula": "BaNdMn2O6", "space_group": "P4/mmm", "property": "band gap", "method": {"name": "HSE06, without phonons or spin–orbit coupling", "program": "our DFT code", "known_error": "In our tests HSE06 and r²SCAN disagreed on which magnets are half-metals, as on Co₂MnSi and Co₂FeSi, and we have no test of one spin's gap against measurement."}, "notes": ["HSE06 exaggerates a metal's splitting of the spins, and can make a half-metal of one that really has no such gap, or no moments.", "The calculation keeps the crystal's symmetry, so it could miss a gap that needs orbitals or charges to order, or atoms to pair.", "The remaining notes are on the crystal's structure and ground state.", "Nd is calculated as trivalent, with its 4f electrons held in the core, so their moment and levels are left out. Its PAW file is pslibrary's, regenerated with an added f projector that was set by agreement with VASP.", "r²SCAN+U can choose the wrong magnetic order, or give one to a crystal that really has none."], "caution": "The crystal's structure or ground state is in some doubt; see the notes after the results.", "structure": {"cell": {"a": 3.892, "c": 7.787}, "sites": [["Ba", "1a", 0, 0, 0], ["Nd", "1b", 0, 0, 0.5], ["Mn", "2h", 0.5, 0.5, 0.2536], ["O", "1c", 0.5, 0.5, 0], ["O", "1d", 0.5, 0.5, 0.5], ["O", "4i", 0, 0.5, 0.273]], "relaxed_in": "r²SCAN+U (U = 1.7 eV on Mn)", "starting_structure": "a calculated one from the Materials Project"}, "values": {"band_gap_eV": 0.0, "gap_of_one_spin_eV": 3.87, "sizes_of_the_largest_moments_within_atomic_spheres_μB": {"Mn": 3.13}}, "ground_state": {"method": "r²SCAN+U", "program": "our DFT code", "energy_above_hull_meV_per_atom": 12, "band_gap_eV": 0.0, "magnetic_order_without_4f_moments": "ferromagnetic"}, "notes_on_the_results": {"notes": ["It is a half-metal in HSE06: the minority spin has a gap of 3.87 eV, with the Fermi level about 1.7 eV above the gap's lower edge.", "In r²SCAN+U it is a half-metal too.", "The remaining notes are on the crystal's structure and ground state.", "The Mn ions lie on a symmetry axis and, by a rough count from the net moment, may have their d level partly filled, and no run started from a Jahn–Teller distortion that alternates from ion to ion. So r²SCAN+U could have missed a gap that needs such a distortion, or an order of the orbitals or charges.", "The crystal comes out as a metal with its U, which suits insulators: a U favours moments, and an order of charges or orbitals that would open a gap can be missed."]}, "run_times": {"this_property": ["Our DFT code, HSE06 single point with band energies, 2 runs (10 atoms, 128 k-points, bands at 6 k-points, spin-polarised): 2.7 to 3.1 min each on 16 vCPUs (AMD EPYC).", "Our DFT code, PBEsol+U single point, 6 runs (10 atoms, 18 k-points, spin-polarised): 5 to 8 s each on 4 vCPUs (AMD EPYC), summing to 40 s.", "Our DFT code, PBEsol+U search for the lowest filling of the orbitals (10 atoms, 18 k-points, spin-polarised, light settings): 13 s on 4 vCPUs (AMD EPYC).", "Together these used 97 vCPU-minutes."]}}